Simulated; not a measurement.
{"film": "hydrogenated amorphous silicon nitride (SiN:H) with 20% H", "gas": "HF", "bond": "Si–N", "reaction": "Si–N + HF → Si–F + H–N", "method": "Plane-wave PAW DFT in VASP 6.6.1, at Γ, in fixed periodic cells with one molecule and no spin. The learned potential PET-MAD, with D3(BJ), proposed paths from each bond's roomiest sides, chose the bonds that DFT repeats, and chose the optimiser's steps. r²SCAN+rVV10 converged every minimum and saddle on its own forces at 400 eV, and relaxed down both sides of each saddle. Vibrations, and the energies that an outcome or a doubt quotes, are also at those settings. The other energies are single points at those structures, at 600 eV and with harder PAW datasets for most non-metals, in r²SCAN+rVV10, r²SCAN, rev-vdW-DF2 and PBE0-D3(BJ), of which the last three may prefer other structures. The top and the products were also tried as a triplet and with opposed spins, in r²SCAN+rVV10.", "cells": "The film is modelled by 5 periodic cells, with no surface, which were chosen from 12 for a low energy and a wide gap. Each was built from chosen groups, with no dangling bond, by Wooten, Winer and Weaire's bond switching on our own rough springs, at a chosen 2.5 g/cm³, so its chemistry is assumed, and a deposited film has more defects. The learned potential PET-MAD-S 1.6 then relaxed each, with or without a brief anneal, and kept whichever of 40 or more local disturbances lowered it, and r²SCAN+rVV10 relaxed it to zero stress. Relaxing them left one twofold N, in the fourth. This record uses 3 of them, with their atoms relaxed again in VASP.", "atoms_in_a_cell": {"Si": 44, "N": 62, "H": 26}, "check_against_measurements": "These reactions missed our check against the literature, which is thin, and covers only H₂O and H₂ at Si–O, Ge–O, Si–Si and Si–N. With zero-point energies, r²SCAN+rVV10's lowest energies of reaction were 0.5 to 1.6 eV under four measured enthalpies, in silica, a sodium silicate and amorphous silicon, with one sign right. That mean error of 1.1 eV, or 530% of their size, misses both our first mark of 35% and the looser 0.3 eV that replaced it. Looking afterwards, we found each measured value between our lowest and typical ones, so these quickly made cells' most strained bonds are probably weaker than those that such measurements see. Only two of three measured orders were right, as H₂ came out harder to free from silicon than from its nitride. Two barriers met their mark of 25% on average, which says little: H₂'s release from silicon was 36% too high, and SiO₂'s typical barrier for H₂O matched a value that a model only extrapolates from the growth of cracks.", "known_errors": "In 14 such reactions of small molecules, all four functionals put the top too low against CCSD(T), by 0.16 to 0.23 eV on average (12 to 18%). So their agreement doesn't bound the error, and a rate may be 10³ to 10⁴ times too high at 25 °C, though tunnelling would raise the true one. Their energies of reaction were 0.03 to 0.05 eV off (4 to 8%). At 26 bonds in films, none of them a sulphide or selenide, our second DFT code agreed in r²SCAN+rVV10 to about 0.01 eV (1 to 2%). So did a 2×2×2 mesh, but for In₂O₃ and silicon's Si–Si, where it was 0.05 to 0.08 eV higher (3 to 13%). The search can miss the molecule's lowest pose near a bond, which leaves a barrier too low. The rest is by the learned potential. In a cell twice as wide, tops moved by 0.05 eV on average (3%) and products by 0.08 eV (13%), mostly down. The choice of random bonds leaves a typical value unsure by about 0.2 eV (11% of a top, and 27% of an energy of reaction), and a lowest value depends on these cells' few most strained bonds. In eight cases of silicon's compounds with no metal, a search with twice the effort moved no lowest or median top or energy of reaction by over 0.07 eV (7% of their mean size).", "definitions": "The molecule H–Y splits across one of the film's bonds M–X, to give M–Y and X–H. Here M is Si, X is N, and Y is the molecule's F. Energies over the free gas include the strain of making room in a cell of fixed volume, which a surface would spare, and which can outweigh the bonds' own energies in a dense film or for a large molecule. The molecule reacts alone, inside the film. A second molecule, a surface, a charge or a radical can lower the barrier greatly. Other reactions, as where H goes to an atom that isn't bonded to M, weren't searched, and may be easier or end lower. These products too may lie lower once they have moved further apart. The top is the path's highest saddle, and the barrier counts from the lowest minimum found before it, which is usually the intact molecule near the bond or bound to M. Its way through the film to that minimum isn't included, and may be the slower step. The potential also proposed other forms of the molecule and of the products near the path's two ends, and the ways between those and the path weren't followed. The energy of reaction is that of the products' lowest form found. Where the film relaxed lower once the gas was taken away, energies count from that. Rates are for one bond, by harmonic transition-state theory, with no tunnelling or back reaction. Only the molecule, M, X and X's own H vibrate, none more softly than 60 cm⁻¹. A prefactor goes with the barrier as given, and so holds the zero-point term. The rate at 1 bar is the rate once there times the chance that a molecule is there, in equilibrium with an ideal gas, and free energies have each gas at 1 bar. The film needn't last at these temperatures.", "search": "The cells have 504 such bonds. The potential searched 24 at random, and 24 more whose tops or products were their cell's lowest in a quicker look at the rest. At the random ones it found a saddle at 10, products that didn't last at 10, the molecule splitting at another bond first at 2 and no path at 2. Those counts aren't DFT's. At each bond with a barrier the potential then tried eight more poses of the intact molecule, and any in which the film had moved far or settled was passed over. DFT relaxed the lowest if it looked likely to add at least 0.08 eV and a tenth to the barrier, beyond any lasting change of the film at the path's start. At 1 of the bonds below, DFT began from a second search, with twice the effort, which had found a lower top or resting pose.", "summary_eV": {"the lowest top over the free gas": {"note": "Of the 6 bonds studied, the molecule falls apart with no barrier once it's put there at 1. The lowest start with no barrier lies about 0.7 eV under the free gas, in r²SCAN+rVV10."}, "the barrier at the bond with the lowest top": {"note": "Of the 6 bonds studied, the molecule falls apart with no barrier once it's put there at 1."}, "the lowest energy of reaction": {"r²SCAN+rVV10": -1.94, "r²SCAN": -1.78, "rev-vdW-DF2": -1.42, "PBE0-D3(BJ)": -1.92}, "a typical top over the free gas": {"r²SCAN+rVV10": 0.71, "r²SCAN": 0.9, "rev-vdW-DF2": 0.81, "PBE0-D3(BJ)": 0.85, "note": "It's over 3 bonds. The potential found a path of this reaction's own at only 10 of 24 random bonds. M and X stay bonded at 3 of them. A doubt at one of them: The path's own end is only 0.20 eV under its top, so the way on to the products' lowest form may pass higher. A doubt at one of them: The path's stretches weren't all joined by saddles' own descents, so it may have a further hump."}, "a typical barrier": {"r²SCAN+rVV10": 1.1, "r²SCAN": 1.11, "rev-vdW-DF2": 1.07, "PBE0-D3(BJ)": 1.13, "note": "It's over 3 bonds. The potential found a path of this reaction's own at only 10 of 24 random bonds. M and X stay bonded at 3 of them. A doubt at one of them: The path's own end is only 0.20 eV under its top, so the way on to the products' lowest form may pass higher. A doubt at one of them: The path's stretches weren't all joined by saddles' own descents, so it may have a further hump."}, "a typical energy of reaction": {"r²SCAN+rVV10": 0.33, "r²SCAN": 0.51, "rev-vdW-DF2": 0.48, "PBE0-D3(BJ)": 0.44, "note": "It's over 3 bonds. The potential found a path of this reaction's own at only 10 of 24 random bonds. M and X stay bonded at 3 of them."}}, "methods_agree_on": {"the sign of the lowest energy of reaction": true, "the sign of a typical energy of reaction": true, "the order of the bonds' tops": true, "the order of their energies of reaction": true}, "bonds": [{"cell": 2, "atoms_M_and_X": [23, 56], "chosen_for": "being typical", "outcome": "The path has one saddle. The barrier counts from another minimum of the molecule's, which lies 0.65 eV under the path's start. That minimum was found close by in another search, which may not be among these runs. The products' lowest form is 0.27 eV under the path's own end. M and X stay bonded in the products.", "over_the_free_gas_and_the_bare_film_eV": {"before the top": {"r²SCAN+rVV10": -0.41, "r²SCAN": -0.22, "rev-vdW-DF2": -0.31, "PBE0-D3(BJ)": -0.3}, "top": {"r²SCAN+rVV10": 0.95, "r²SCAN": 1.13, "rev-vdW-DF2": 1.02, "PBE0-D3(BJ)": 1.1}, "products": {"r²SCAN+rVV10": 0.44, "r²SCAN": 0.62, "rev-vdW-DF2": 0.61, "PBE0-D3(BJ)": 0.54}}, "barrier_eV": {"r²SCAN+rVV10": 1.35, "r²SCAN": 1.35, "rev-vdW-DF2": 1.33, "PBE0-D3(BJ)": 1.4}, "r²SCAN+rVV10": {"zero-point_energies_to_add_eV": {"before the top": 0.06, "top": 0.05, "products": 0.14}, "top's_imaginary_wavenumber_with_the_rest_of_the_film_held_per_cm": 44, "bare_film": {"M's_neighbours_Å": "N 1.72, N 1.76, N 1.76, N 1.80", "X's_neighbours_Å": "Si 1.78, Si 1.80, Si 1.82", "angles_at_X_from_M_degrees": [113, 140], "distances_Å": {"M–X": 1.8}, "Bader_charges": {"M": 3.08, "X": -2.3}, "gap_at_Γ_eV": {"r²SCAN+rVV10": 4.42, "PBE0-D3(BJ)": 6.19}}, "before the top": {"distances_Å": {"M–X": 1.8, "M–Y": 4.32, "Y–H": 1.01, "X–H": 5.76}, "Bader_charges": {"M": 3.08, "X": -2.3, "Y": -0.8, "H": 0.69}, "Y's_neighbours_Å": "H 1.01", "gap_at_Γ_eV": {"r²SCAN+rVV10": 4.37, "PBE0-D3(BJ)": 6.14}}, "top": {"distances_Å": {"M–X": 1.94, "M–Y": 2.26, "Y–H": 1.44, "X–H": 1.1}, "Bader_charges": {"M": 3.07, "X": -2.12, "Y": -0.82, "H": 0.55}, "gap_at_Γ_eV": {"r²SCAN+rVV10": 4.31, "PBE0-D3(BJ)": 6.01}}, "products": {"distances_Å": {"M–X": 2.01, "M–Y": 1.69, "Y–H": 3.25, "X–H": 1.03}, "Bader_charges": {"M": 3.12, "X": -2.0, "Y": -0.88, "H": 0.46}, "Y's_neighbours_Å": "Si 1.69", "gap_at_Γ_eV": {"r²SCAN+rVV10": 4.21, "PBE0-D3(BJ)": 5.96}}, "atoms_about_M_at_the_top_Å": "Si(M) 0.00 0.00 0.00; N 0.39 -1.54 -0.60; N 1.37 1.03 -0.32; N -0.02 -0.43 1.75; N(X) -1.70 0.87 -0.32; H(H) -1.41 0.76 -1.38; H 0.98 -0.68 1.88; F(Y) -0.36 0.24 -2.21; Si -0.80 -2.72 -0.40; Si 0.92 2.50 -1.19; Si 1.96 -2.16 -0.65; Si -1.62 2.67 0.06; N 0.03 3.25 0.12; H -0.04 2.35 -2.28; H -2.41 -0.30 -2.41; Si -3.55 0.45 -0.35; N -2.41 2.76 1.60; N -2.34 3.44 -1.32; H -2.12 1.89 -3.37; H 0.51 0.68 -4.43; Si -2.69 -0.94 -3.65; N -4.13 1.52 -1.63; Si -3.17 2.58 -2.60; N -1.32 -1.34 -4.55", "rates": {"25 °C": {"log10_prefactor_per_s": 12.7, "log10_rate_once_there_per_s": -10.2, "log10_rate_at_1_bar_per_s": -11.3, "its_range_over_the_methods": [-14.3, -11.3], "free_energy_of_reaction_eV": 1.01}, "400 °C": {"log10_prefactor_per_s": 12.7, "log10_rate_once_there_per_s": 2.5, "log10_rate_at_1_bar_per_s": -2.2, "its_range_over_the_methods": [-3.5, -2.2], "free_energy_of_reaction_eV": 1.61}, "900 °C": {"log10_prefactor_per_s": 12.7, "log10_rate_once_there_per_s": 6.8, "log10_rate_at_1_bar_per_s": 1.0, "its_range_over_the_methods": [0.2, 1.0], "free_energy_of_reaction_eV": 2.39}}}, "doubts": ["Some of these results are doubtful; see the notes after them."], "notes_on_the_results": {"doubts": ["The path's own end is only 0.20 eV under its top, so the way on to the products' lowest form may pass higher."]}}, {"cell": 2, "atoms_M_and_X": [23, 101], "chosen_for": "being typical", "outcome": "The path has one saddle. M and X stay bonded in the products.", "over_the_free_gas_and_the_bare_film_eV": {"before the top": {"r²SCAN+rVV10": -0.16, "r²SCAN": 0.01, "rev-vdW-DF2": -0.03, "PBE0-D3(BJ)": -0.06}, "top": {"r²SCAN+rVV10": 0.63, "r²SCAN": 0.81, "rev-vdW-DF2": 0.76, "PBE0-D3(BJ)": 0.76}, "products": {"r²SCAN+rVV10": 0.06, "r²SCAN": 0.23, "rev-vdW-DF2": 0.26, "PBE0-D3(BJ)": 0.17}}, "barrier_eV": {"r²SCAN+rVV10": 0.79, "r²SCAN": 0.8, "rev-vdW-DF2": 0.78, "PBE0-D3(BJ)": 0.81}, "r²SCAN+rVV10": {"zero-point_energies_to_add_eV": {"before the top": 0.07, "top": 0.05, "products": 0.16}, "top's_imaginary_wavenumber_with_the_rest_of_the_film_held_per_cm": 120, "bare_film": {"M's_neighbours_Å": "N 1.72, N 1.76, N 1.76, N 1.80", "X's_neighbours_Å": "H 1.03, Si 1.75, Si 1.76", "angles_at_X_from_M_degrees": [103, 121], "distances_Å": {"M–X": 1.76}, "Bader_charges": {"M": 3.08, "X": -1.95}, "gap_at_Γ_eV": {"r²SCAN+rVV10": 4.42, "PBE0-D3(BJ)": 6.19}}, "before the top": {"distances_Å": {"M–X": 1.79, "M–Y": 3.52, "Y–H": 1.0, "X–H": 1.53}, "Bader_charges": {"M": 3.08, "X": -1.93, "Y": -0.81, "H": 0.7}, "Y's_neighbours_Å": "H 1.00", "gap_at_Γ_eV": {"r²SCAN+rVV10": 4.42, "PBE0-D3(BJ)": 6.16}}, "top": {"distances_Å": {"M–X": 1.85, "M–Y": 2.41, "Y–H": 1.26, "X–H": 1.13}, "Bader_charges": {"M": 3.08, "X": -1.89, "Y": -0.81, "H": 0.61}, "gap_at_Γ_eV": {"r²SCAN+rVV10": 4.35, "PBE0-D3(BJ)": 6.07}}, "products": {"distances_Å": {"M–X": 1.91, "M–Y": 1.74, "Y–H": 1.92, "X–H": 1.02}, "Bader_charges": {"M": 3.12, "X": -1.77, "Y": -0.88, "H": 0.5}, "Y's_neighbours_Å": "Si 1.74", "gap_at_Γ_eV": {"r²SCAN+rVV10": 4.19, "PBE0-D3(BJ)": 5.92}}, "atoms_about_M_at_the_top_Å": "Si(M) 0.00 0.00 0.00; N 0.39 -1.48 -0.80; N 1.42 0.93 -0.43; N -1.58 0.76 -0.34; N(X) 0.16 -0.72 1.70; H(H) 0.01 0.31 2.14; H 1.14 -1.05 1.73; F(Y) -0.13 1.53 1.85; Si -0.75 -2.73 -0.57; Si 0.98 2.35 -1.36; Si -1.51 2.53 -0.08; N -1.72 -2.52 0.88; Si -0.79 -2.10 2.28; N 0.12 3.24 -0.13; H 1.44 0.04 3.33; N -2.40 2.80 1.39; Si 1.18 3.69 1.20; H 2.41 -1.22 3.08; N 1.82 0.91 3.68; N 0.33 -3.40 2.52; N -1.70 -1.66 3.71; N 0.11 3.95 2.51; H -0.59 1.33 4.71", "rates": {"25 °C": {"log10_prefactor_per_s": 12.8, "log10_rate_once_there_per_s": -0.5, "log10_rate_at_1_bar_per_s": -5.9, "its_range_over_the_methods": [-9.0, -5.9], "free_energy_of_reaction_eV": 0.64}, "400 °C": {"log10_prefactor_per_s": 12.6, "log10_rate_once_there_per_s": 6.7, "log10_rate_at_1_bar_per_s": 0.2, "its_range_over_the_methods": [-1.2, 0.2], "free_energy_of_reaction_eV": 1.25}, "900 °C": {"log10_prefactor_per_s": 12.6, "log10_rate_once_there_per_s": 9.2, "log10_rate_at_1_bar_per_s": 2.3, "its_range_over_the_methods": [1.5, 2.3], "free_energy_of_reaction_eV": 2.05}}}}, {"cell": 2, "atoms_M_and_X": [25, 96], "chosen_for": "a low top", "outcome": "Once put beside the bond, the molecule falls apart with no barrier. It was let go from a structure that the potential had relaxed with the molecule held together, which is no minimum, and which r²SCAN+rVV10 at 400 eV puts about 0.7 eV under the free gas.", "over_the_free_gas_and_the_bare_film_eV": {"products": {"r²SCAN+rVV10": -1.8, "r²SCAN": -1.66, "rev-vdW-DF2": -1.43, "PBE0-D3(BJ)": -1.76}}, "r²SCAN+rVV10": {"zero-point_energies_to_add_eV": {"products": 0.15}, "bare_film": {"M's_neighbours_Å": "H 1.49, N 1.69, N 1.79, N 1.79", "X's_neighbours_Å": "H 1.03, Si 1.79, Si 1.79", "angles_at_X_from_M_degrees": [109, 136], "distances_Å": {"M–X": 1.79}, "Bader_charges": {"M": 3.0, "X": -1.95}, "gap_at_Γ_eV": {"r²SCAN+rVV10": 4.42, "PBE0-D3(BJ)": 6.19}}, "products": {"distances_Å": {"M–X": 2.55, "M–Y": 1.64, "Y–H": 2.02, "X–H": 1.02}, "Bader_charges": {"M": 3.05, "X": -1.6, "Y": -0.88, "H": 0.44}, "Y's_neighbours_Å": "Si 1.64", "gap_at_Γ_eV": {"r²SCAN+rVV10": 4.29, "PBE0-D3(BJ)": 5.99}}, "atoms_about_M_in_the_products_Å": "Si(M) 0.00 0.00 0.00; H -1.38 -0.36 0.38; F(Y) 1.13 0.08 1.19; N 0.43 -0.76 -1.48; N 0.04 1.71 -0.21; H -0.34 -1.32 -1.86; H 0.45 2.23 0.57; N(X) 0.11 -2.16 1.34; H(H) 0.96 -1.83 1.80; H -0.67 -1.99 1.98; H 2.61 1.43 0.62; H 0.85 0.85 3.18; Si 0.28 -3.82 0.95; N 3.46 1.79 1.06; N 1.88 -3.91 0.21; N -0.87 -4.41 -0.21; N -2.34 -3.74 1.72; N 0.01 -4.73 2.44", "rates": {"25 °C": {"free_energy_of_reaction_eV": -1.24}, "400 °C": {"free_energy_of_reaction_eV": -0.67}, "900 °C": {"free_energy_of_reaction_eV": 0.08}}}}, {"cell": 2, "atoms_M_and_X": [35, 88], "chosen_for": "being typical", "outcome": "The path has 2 saddles. The barrier counts from another minimum of the molecule's, which lies 0.46 eV under the path's start. With the rest of the film held, the reacting atoms have no unstable vibration at the top, so their softest stands in for it, and any rate is rougher. M and X stay bonded in the products.", "over_the_free_gas_and_the_bare_film_eV": {"before the top": {"r²SCAN+rVV10": -0.59, "r²SCAN": -0.43, "rev-vdW-DF2": -0.47, "PBE0-D3(BJ)": -0.49}, "top": {"r²SCAN+rVV10": 0.56, "r²SCAN": 0.75, "rev-vdW-DF2": 0.64, "PBE0-D3(BJ)": 0.69}, "products": {"r²SCAN+rVV10": 0.48, "r²SCAN": 0.67, "rev-vdW-DF2": 0.56, "PBE0-D3(BJ)": 0.62}}, "barrier_eV": {"r²SCAN+rVV10": 1.16, "r²SCAN": 1.18, "rev-vdW-DF2": 1.11, "PBE0-D3(BJ)": 1.18}, "r²SCAN+rVV10": {"zero-point_energies_to_add_eV": {"before the top": 0.02, "top": 0.09, "products": 0.12}, "each_step's_start,_saddle_and_end_over_the_path's_start,_at_the_search's_settings,_eV": [[0.0, 0.24, -0.11], [-0.04, 0.69, 0.62]], "bare_film": {"M's_neighbours_Å": "N 1.75, N 1.76, N 1.76, N 1.77", "X's_neighbours_Å": "Si 1.76, Si 1.77, Si 1.82", "angles_at_X_from_M_degrees": [120, 122], "distances_Å": {"M–X": 1.76}, "Bader_charges": {"M": 3.08, "X": -2.3}, "gap_at_Γ_eV": {"r²SCAN+rVV10": 4.42, "PBE0-D3(BJ)": 6.19}}, "before the top": {"distances_Å": {"M–X": 1.75, "M–Y": 3.86, "Y–H": 1.1, "X–H": 3.41}, "Bader_charges": {"M": 3.08, "X": -2.29, "Y": -0.8, "H": 0.64}, "Y's_neighbours_Å": "H 1.10", "gap_at_Γ_eV": {"r²SCAN+rVV10": 4.42, "PBE0-D3(BJ)": 6.12}}, "top": {"distances_Å": {"M–X": 1.88, "M–Y": 2.31, "Y–H": 1.66, "X–H": 1.06}, "Bader_charges": {"M": 3.07, "X": -2.06, "Y": -0.84, "H": 0.52}, "gap_at_Γ_eV": {"r²SCAN+rVV10": 4.3, "PBE0-D3(BJ)": 6.04}}, "products": {"distances_Å": {"M–X": 1.89, "M–Y": 2.25, "Y–H": 1.98, "X–H": 1.04}, "Bader_charges": {"M": 3.06, "X": -2.0, "Y": -0.88, "H": 0.47}, "Y's_neighbours_Å": "Si 1.94", "other_bonds_changed": {"made": {"Si–F(Y)": 1}}, "gap_at_Γ_eV": {"r²SCAN+rVV10": 4.22, "PBE0-D3(BJ)": 5.98}}, "atoms_about_M_at_the_top_Å": "Si(M) 0.00 0.00 0.00; N -1.06 1.24 -0.63; N -0.26 -1.57 -0.73; N 1.59 0.52 -0.54; N(X) 0.02 -0.11 1.88; H(H) -1.03 -0.21 1.92; F(Y) -2.16 -0.44 0.71; H 2.40 0.06 -0.13; Si 0.00 -1.41 -2.50; Si -2.33 0.53 -1.65; Si -0.22 2.63 -1.31; H -1.40 2.33 1.51; Si -1.76 -2.55 -0.43; Si 0.65 -1.65 2.68; Si 0.22 1.51 2.93; N -0.59 2.70 2.02; H 2.70 -0.42 2.46; H -2.97 -2.04 -1.05; N 2.28 -1.30 2.76; N -2.18 -3.00 1.19; N -3.88 0.19 -0.98; Si -4.40 0.32 0.66; N -0.09 -1.58 4.26; N -0.58 1.17 4.38; N -4.26 -1.00 1.83", "rates": {"25 °C": {"log10_prefactor_per_s": 11.3, "log10_rate_once_there_per_s": -8.3, "log10_rate_at_1_bar_per_s": -8.3, "its_range_over_the_methods": [-9.0, -7.6], "free_energy_of_reaction_eV": 1.03}, "400 °C": {"log10_prefactor_per_s": 12.0, "log10_rate_once_there_per_s": 3.3, "log10_rate_at_1_bar_per_s": 0.3, "its_range_over_the_methods": [-1.1, 0.3], "free_energy_of_reaction_eV": 1.64}, "900 °C": {"log10_prefactor_per_s": 12.2, "log10_rate_once_there_per_s": 7.3, "log10_rate_at_1_bar_per_s": 2.3, "its_range_over_the_methods": [1.5, 2.3], "free_energy_of_reaction_eV": 2.41}}}, "doubts": ["Some of these results are doubtful; see the notes after them."], "notes_on_the_results": {"doubts": ["The path's stretches weren't all joined by saddles' own descents, so it may have a further hump."]}}, {"cell": 3, "atoms_M_and_X": [2, 60], "chosen_for": "low products", "outcome": "The path has 2 saddles. The barrier counts from another minimum of the molecule's, which lies 0.82 eV under the path's start. That minimum was found close by in another search, which may not be among these runs. With the rest of the film held, the reacting atoms have no unstable vibration at the top, so their softest stands in for it, and any rate is rougher. The products' lowest form is 0.08 eV under the path's own end.", "over_the_free_gas_and_the_bare_film_eV": {"before the top": {"r²SCAN+rVV10": -0.56, "r²SCAN": -0.4, "rev-vdW-DF2": -0.46, "PBE0-D3(BJ)": -0.5}, "top": {"r²SCAN+rVV10": 0.41, "r²SCAN": 0.58, "rev-vdW-DF2": 0.49, "PBE0-D3(BJ)": 0.49}, "products": {"r²SCAN+rVV10": -1.94, "r²SCAN": -1.78, "rev-vdW-DF2": -1.42, "PBE0-D3(BJ)": -1.92}}, "barrier_eV": {"r²SCAN+rVV10": 0.97, "r²SCAN": 0.98, "rev-vdW-DF2": 0.95, "PBE0-D3(BJ)": 0.99}, "r²SCAN+rVV10": {"zero-point_energies_to_add_eV": {"before the top": 0.07, "top": 0.02, "products": 0.17}, "each_step's_start,_saddle_and_end_over_the_path's_start,_at_the_search's_settings,_eV": [[0.0, 0.1, -0.31], [-0.31, 0.05, -2.1]], "film_relaxed_lower_by_eV": 0.05, "bare_film": {"M's_neighbours_Å": "N 1.72, N 1.73, N 1.76, N 1.88", "X's_neighbours_Å": "Si 1.73, Si 1.77, Si 1.88", "angles_at_X_from_M_degrees": [119, 129], "distances_Å": {"M–X": 1.88}, "Bader_charges": {"M": 3.06, "X": -2.29}, "gap_at_Γ_eV": {"r²SCAN+rVV10": 4.04, "PBE0-D3(BJ)": 5.76}}, "before the top": {"distances_Å": {"M–X": 1.83, "M–Y": 3.83, "Y–H": 1.0, "X–H": 3.59}, "Bader_charges": {"M": 3.07, "X": -2.3, "Y": -0.81, "H": 0.72}, "Y's_neighbours_Å": "H 1.00", "gap_at_Γ_eV": {"r²SCAN+rVV10": 4.08, "PBE0-D3(BJ)": 5.8}}, "top": {"distances_Å": {"M–X": 2.1, "M–Y": 2.85, "Y–H": 1.32, "X–H": 1.17}, "Bader_charges": {"M": 3.02, "X": -2.13, "Y": -0.8, "H": 0.57}, "gap_at_Γ_eV": {"r²SCAN+rVV10": 3.98, "PBE0-D3(BJ)": 5.7}}, "products": {"distances_Å": {"M–X": 3.06, "M–Y": 1.62, "Y–H": 1.99, "X–H": 1.02}, "Bader_charges": {"M": 3.15, "X": -1.98, "Y": -0.88, "H": 0.42}, "Y's_neighbours_Å": "Si 1.62", "gap_at_Γ_eV": {"r²SCAN+rVV10": 4.12, "PBE0-D3(BJ)": 5.85}}, "atoms_about_M_at_the_top_Å": "Si(M) 0.00 0.00 0.00; N 0.49 -0.11 1.61; N -1.60 0.58 -0.10; N 0.86 1.15 -0.94; N(X) 0.16 -2.09 -0.15; H 1.37 -0.64 1.68; H(H) 1.26 -1.91 0.21; H 1.85 1.16 -0.73; Si -0.76 -0.76 2.63; F(Y) 2.47 -1.39 0.32; Si -2.41 1.05 1.39; Si -2.23 1.35 -1.46; Si -0.76 -3.07 1.06; Si 0.52 -3.04 -1.59; N -0.56 -2.43 2.61; N 1.92 -2.31 -2.27; N -2.47 -3.03 0.74; N -0.74 -2.97 -2.70; Si 3.32 -2.89 -1.43; H 2.92 -3.63 -0.24; N -0.10 -4.65 1.26; N 0.78 -4.73 -1.20; H 4.44 -1.17 2.41; N 4.72 -1.87 -1.39", "rates": {"25 °C": {"log10_prefactor_per_s": 12.9, "log10_rate_once_there_per_s": -3.4, "log10_rate_at_1_bar_per_s": -3.4, "its_range_over_the_methods": [-4.7, -3.3], "free_energy_of_reaction_eV": -1.35}, "400 °C": {"log10_prefactor_per_s": 12.6, "log10_rate_once_there_per_s": 5.4, "log10_rate_at_1_bar_per_s": 2.1, "its_range_over_the_methods": [0.8, 2.1], "free_energy_of_reaction_eV": -0.74}, "900 °C": {"log10_prefactor_per_s": 12.5, "log10_rate_once_there_per_s": 8.3, "log10_rate_at_1_bar_per_s": 3.5, "its_range_over_the_methods": [2.7, 3.5], "free_energy_of_reaction_eV": 0.06}}}}, {"cell": 3, "atoms_M_and_X": [12, 96], "chosen_for": "a low top", "outcome": "The path has 2 saddles. The barrier counts from another minimum of the molecule's, which lies 0.07 eV under the path's start. M and X stay bonded in the products.", "over_the_free_gas_and_the_bare_film_eV": {"before the top": {"r²SCAN+rVV10": -0.61, "r²SCAN": -0.44, "rev-vdW-DF2": -0.52, "PBE0-D3(BJ)": -0.53}, "top": {"r²SCAN+rVV10": -0.36, "r²SCAN": -0.2, "rev-vdW-DF2": -0.25, "PBE0-D3(BJ)": -0.26}, "products": {"r²SCAN+rVV10": -0.73, "r²SCAN": -0.56, "rev-vdW-DF2": -0.53, "PBE0-D3(BJ)": -0.62}}, "barrier_eV": {"r²SCAN+rVV10": 0.25, "r²SCAN": 0.25, "rev-vdW-DF2": 0.27, "PBE0-D3(BJ)": 0.28}, "r²SCAN+rVV10": {"zero-point_energies_to_add_eV": {"before the top": 0.07, "top": 0.11, "products": 0.15}, "top's_imaginary_wavenumber_with_the_rest_of_the_film_held_per_cm": 134, "each_step's_start,_saddle_and_end_over_the_path's_start,_at_the_search's_settings,_eV": [[0.0, 0.09, 0.03], [0.03, 0.15, -0.19]], "bare_film": {"M's_neighbours_Å": "N 1.76, N 1.78, N 1.79, N 1.81", "X's_neighbours_Å": "H 1.02, Si 1.78, Si 1.81", "angles_at_X_from_M_degrees": [112, 133], "distances_Å": {"M–X": 1.78}, "Bader_charges": {"M": 3.04, "X": -1.94}, "gap_at_Γ_eV": {"r²SCAN+rVV10": 3.98, "PBE0-D3(BJ)": 5.71}}, "before the top": {"distances_Å": {"M–X": 1.77, "M–Y": 3.69, "Y–H": 1.0, "X–H": 3.75}, "Bader_charges": {"M": 3.04, "X": -1.96, "Y": -0.81, "H": 0.72}, "Y's_neighbours_Å": "H 1.00", "gap_at_Γ_eV": {"r²SCAN+rVV10": 4.08, "PBE0-D3(BJ)": 5.8}}, "top": {"distances_Å": {"M–X": 1.99, "M–Y": 2.3, "Y–H": 1.61, "X–H": 1.05}, "Bader_charges": {"M": 3.01, "X": -1.74, "Y": -0.82, "H": 0.54}, "gap_at_Γ_eV": {"r²SCAN+rVV10": 4.0, "PBE0-D3(BJ)": 5.73}}, "products": {"distances_Å": {"M–X": 2.03, "M–Y": 1.72, "Y–H": 1.99, "X–H": 1.03}, "Bader_charges": {"M": 3.06, "X": -1.67, "Y": -0.88, "H": 0.46}, "Y's_neighbours_Å": "Si 1.72", "gap_at_Γ_eV": {"r²SCAN+rVV10": 4.06, "PBE0-D3(BJ)": 5.79}}, "atoms_about_M_at_the_top_Å": "Si(M) 0.00 0.00 0.00; N -1.40 -0.94 0.46; N 0.99 1.39 0.46; N -0.73 0.79 -1.48; N(X) 1.43 -1.38 -0.11; H -1.17 -1.33 1.38; H(H) 1.22 -1.68 0.87; F(Y) 0.46 -0.91 2.07; H 1.16 -2.15 -0.74; H 0.66 0.25 3.18; Si 3.30 -1.14 -0.28; N 0.61 1.27 3.37; N 3.19 -0.54 -1.90; N 3.87 -0.24 1.10; H 0.41 -1.88 3.85; H -1.16 -3.18 3.17; N 2.90 -2.34 3.17; N 0.89 -1.82 4.75", "rates": {"25 °C": {"log10_prefactor_per_s": 11.5, "log10_rate_once_there_per_s": 7.4, "log10_rate_at_1_bar_per_s": 7.4, "its_range_over_the_methods": [6.8, 7.4], "free_energy_of_reaction_eV": -0.15}, "400 °C": {"log10_prefactor_per_s": 11.9, "log10_rate_once_there_per_s": 10.1, "log10_rate_at_1_bar_per_s": 7.2, "its_range_over_the_methods": [5.9, 7.2], "free_energy_of_reaction_eV": 0.45}, "900 °C": {"log10_prefactor_per_s": 12.1, "log10_rate_once_there_per_s": 11.0, "log10_rate_at_1_bar_per_s": 6.3, "its_range_over_the_methods": [5.6, 6.3], "free_energy_of_reaction_eV": 1.23}}}, "doubts": ["Some of these results are doubtful; see the notes after them."], "notes_on_the_results": {"doubts": ["The path's stretches weren't all joined by saddles' own descents, so it may have a further hump."]}}], "run_times": ["r²SCAN+rVV10 relaxation of the film alone, in VASP, 3 runs (132 atoms): 137 to 197 s each on 16 vCPUs (AMD EPYC, Intel Xeon).", "a search for the reaction's paths with the learned potential PET-MAD and D3(BJ), 4 runs (134 atoms): 8,819 to 20,063 s each on 8 vCPUs (AMD EPYC, Intel Xeon).", "r²SCAN+rVV10 search for the saddle and its two sides, in VASP, with the learned potential PET-MAD choosing the steps, 6 runs (134 atoms): 1,445 to 4,193 s each on 16 vCPUs (AMD EPYC, Intel Xeon).", "r²SCAN+rVV10 relaxation of the products, in VASP, with the learned potential PET-MAD choosing the steps, 6 runs (134 atoms): 170 to 362 s each on 16 vCPUs (AMD EPYC, Intel Xeon).", "single points in r²SCAN+rVV10, then rev-vdW-DF2, then r²SCAN, then PBE0-D3(BJ), in VASP, 19 runs (2 to 134 atoms): 238 to 2,003 s each on 16 vCPUs (AMD EPYC, Intel Xeon).", "r²SCAN+rVV10 vibrations of the reacting atoms, by finite differences, in VASP, 22 runs (132 to 134 atoms): 272 to 1,667 s each on 16 vCPUs (AMD EPYC, Intel Xeon).", "r²SCAN+rVV10 single points with no spin, opposed spins and as a triplet, in VASP, 11 runs (134 atoms): 274 to 879 s each on 16 vCPUs (AMD EPYC, Intel Xeon).", "r²SCAN+rVV10 relaxation of the film once the gas is taken out, in VASP, with the learned potential PET-MAD choosing the steps, 6 runs (132 atoms): 149 to 309 s each on 16 vCPUs (AMD EPYC, Intel Xeon).", "a search for the molecule's other poses with the learned potential PET-MAD and D3(BJ), 5 runs (134 atoms): 85 to 109 s each on 4 vCPUs (AMD EPYC).", "r²SCAN+rVV10 relaxation of the intact molecule, in VASP, with the learned potential PET-MAD choosing the steps (134 atoms): 184 s on 16 vCPUs (AMD EPYC).", "r²SCAN+rVV10 relaxation and vibrations of the free gas, in VASP (2 atoms): 341 s on 16 vCPUs (Intel Xeon)."]}